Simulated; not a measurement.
{"formula": "LaNi2Ga3", "space_group": "P6/mmm", "property": "relaxed structure and formation energy", "method": {"name": "r²SCAN", "program": "dft", "known_error": "On alloys and other crystals with few anions or none in our tests, it missed measured formation enthalpies by 0.05 eV per atom and volumes by 1.5% on average. Its competing phases and elements may have used any of our builds. Put on one zero, their energies agreed within 0.13 meV per atom in nine of ten, but about one magnetic run in fifty ended in another state."}, "notes": ["A learned potential took the relaxation's first steps, and DFT finished it. No distortion of lower symmetry was looked for, except any that an order of spins or orbitals brings, so the crystal may be unstable against one.", "The hull is built from a list of measured and predicted phases of these elements, in the same method. Most of those were relaxed by a learned potential and then loosely by DFT, which in a few left the potential's cell as it was.", "In our tests the cohesive energies of 22 transition metals missed by 0.4 eV per atom on average, and a compound carries its elements' errors in proportion.", "The states at the Fermi level are averaged over about 0.1 eV.", "The formation energy is relative to double hcp La, ferromagnetic fcc Ni and α-Ga."], "values": {"formation_energy_eV_per_atom": -0.568, "energy_above_hull_meV_per_atom": 44, "cohesive_energy_eV_per_atom": 4.19, "band_gap_eV": 0.0, "states_at_fermi_level_per_eV_per_atom": 0.54, "unenhanced_sommerfeld_coefficient_mJ_per_K2_per_mol_of_atoms": 1.28, "density_g_per_cm3": 7.83, "volume_Å3_per_atom": 16.46, "magnetic_order": "none", "dimensions_of_bonding": 3, "is_polar": false, "nearest_neighbours_Å": {"Ni–Ga": 2.53, "La–Ni": 3.07}, "neighbours": {"La": "6 Ni at 3.07 Å, 12 Ga at 3.34 Å and 2 La at 4.02 Å", "Ni": "6 Ga at 2.53 Å, 3 Ni at 3.07 Å and 3 La at 3.07 Å", "Ga": "4 Ni at 2.53 Å, 4 Ga at 2.66 Å and 4 La at 3.34 Å [icosahedron]"}, "lowest_mixture_of_other_formulas": [{"formula": "LaNiGa2", "space_group": "Cmmm", "share_of_atoms": 0.462, "formation_energy_eV_per_atom": -0.672, "structure_is_from": "the Materials Project"}, {"formula": "Ni13Ga9", "space_group": "C2/m", "share_of_atoms": 0.282, "formation_energy_eV_per_atom": -0.376, "structure_is_from": "the Materials Project"}, {"formula": "LaNiGa3", "space_group": "I4mm", "share_of_atoms": 0.256, "formation_energy_eV_per_atom": -0.665, "structure_is_from": "OQMD"}], "energy_above_that_mixture_meV_per_atom": 18}, "structure": {"cell": {"a": 5.323, "c": 4.024}, "sites": [["La", "1a", 0, 0, 0], ["Ni", "2c", "1/3", "2/3", 0], ["Ga", "3g", 0.5, 0, 0.5]], "relaxed_in": "r²SCAN", "before_relaxation": {"source": "a calculated one from the Alexandria database", "space_group": "P6/mmm", "cell": {"a": 5.361, "c": 4.024}, "sites": [["La", "1a", 0, 0, 0], ["Ni", "2c", "1/3", "2/3", 0], ["Ga", "3g", 0.5, 0, 0.5]]}}, "notes_on_the_results": {"notes": ["The crystal lies 44 meV per atom above another structure of this formula, one built by analogy with a form of LaNi₂Al₃, in space group Cmcm. That structure has a formation energy of −0.612 eV per atom and 16.6 Å³ per atom, and is listed with 12 atoms in its primitive cell. On its own mesh of k-points, that structure's gap is zero in r²SCAN.", "The relaxed crystal is itself among the listed phases, one built by analogy with a form of LaPd₂Ga₃.", "No lower state came from starting with parallel or opposed spins."]}, "run_times": {"relaxation_and_ground_state": ["The learned potential PET-OMat, first guess at the structure, which DFT may not use (6 atoms): 10 s on 4 vCPUs (AMD EPYC).", "r²SCAN single point, 12 runs: from 6 s (6 atoms, 441 k-points, light settings) to 14 s (6 atoms, 441 k-points, spin-polarised, light settings) on 4 vCPUs, summing to 1.8 min.", "r²SCAN single point, 2 runs (12 atoms, spin-polarised, light settings): 8 s (216 k-points) and 9 s (240 k-points) on 16 vCPUs (AMD EPYC).", "r²SCAN relaxation (6 atoms, 490 k-points, 5 steps): 15 s on 4 vCPUs (Intel Xeon).", "r²SCAN single point with band energies (6 atoms, 640 k-points, bands at 192 k-points): 12 s on 4 vCPUs (AMD EPYC).", "Together these used 14 vCPU-minutes."]}}